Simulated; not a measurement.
{"formula": "B2SO6", "space_group": "Ibam", "property": "band gap under pressure", "method": {"name": "r²SCAN, from cells of slightly less and more volume with the shape and atoms relaxed, at 0 K", "program": "dft", "known_error": "In our tests of r²SCAN on nine mostly stiff crystals without moments, the gap's dE/d ln V was on average 1.0 eV from the measured one and its dE/dP 7 meV per GPa, though a soft crystal's error per GPa can be many times that."}, "notes": ["The remaining notes are on the crystal's structure and ground state.", "The gap in r²SCAN is typically 20 to 30% too narrow, by our tests."], "structure": {"cell": {"a": 4.415, "b": 9.622, "c": 8.169}, "sites": [["B", "8j", 0.1111, 0.1844, 0], ["S", "4a", 0, 0, 0.25], ["O", "8j", 0.1998, 0.7979, 0], ["O", "16k", 0.2054, 0.0861, 0.1488]], "relaxed_in": "r²SCAN", "starting_structure": "a calculated one from the Alexandria database"}, "values": {"gap_slope_with_pressure_meV_per_GPa": 44.3, "gap_slope_with_log_volume_eV": -3.42, "least_direct_gap_slope_with_log_volume_eV": -3.42, "hydrostatic_bulk_modulus_GPa": 77.1}, "ground_state": {"method": "r²SCAN", "program": "dft", "energy_above_hull_meV_per_atom": 34, "band_gap_eV": 7.41, "magnetic_order": "none"}, "notes_on_the_results": {"notes": ["With 2% less and more volume (steps of 0.02 in ln V), and the shape and atoms relaxed, the pressure changes by +1.60 and −1.48 GPa, which is a bulk modulus of 77.1 GPa. Each 1% of volume changes a by 0.51%, b by 0.31% and c by 0.18%.", "The r²SCAN gap changes by +71 meV when squeezed and by −65 meV when stretched, so dE/d ln V is −3.42 eV and dE/dP is 44.3 meV per GPa.", "The gap stays direct, so the least direct gap has nearly the same slope."]}, "run_times": {"this_property": ["r²SCAN relaxation in a fixed cell, 6 runs (18 atoms, 288 k-points): from 8 s (2 steps) to 18 s (5 steps) on 16 vCPUs (AMD EPYC), summing to 72 s.", "r²SCAN single point with band energies, 3 runs (18 atoms, bands at 58 k-points): from 11 s (45 k-points) to 12 s (72 k-points) on 4 vCPUs (AMD EPYC), summing to 35 s.", "Together these used 22 vCPU-minutes."]}}